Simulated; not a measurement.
{"formula": "LaIr4B4", "space_group": "P4_2/n", "property": "surface energy and work function", "of": {"face": "(1 3 0)", "termination": "B, with B at 0.18 Å and Ir at 0.46 Å beneath it as cut"}, "method": {"name": "r²SCAN on a slab", "program": "dft", "known_error": "In our r²SCAN tests, work functions were 0.2 eV too low on average and up to 0.7 (37 faces of 16 crystals), and five elements' mean surface energies within 21% of measurement; compounds' are untested."}, "notes": ["The surface stress is rough: in our test on one face of a metal, it went from 0.8 to 1.9 N/m with the mesh and the thickness.", "The slab is bare and stoichiometric. A learned potential (PET-OMat) chose its cut and starting positions, from which r²SCAN relaxed it. A reconstruction may have been missed, and no other thickness was tried.", "The values leave out spin–orbit coupling.", "The remaining notes are on the crystal's structure and ground state.", "A real form can lie above another if it is made at high pressure or temperature. DFT can also misrank two forms, as r²SCAN puts rutile above anatase, and hcp Co above bcc."], "caution": "The crystal's structure or ground state is in some doubt; see the notes after the results.", "structure": {"origin_choice": 2, "cell": {"a": 7.717, "c": 3.96}, "sites": [["La", "2a", 0.25, 0.25, 0.25], ["Ir", "8g", 0.0909, 0.6408, 0.1438], ["B", "8g", 0.0296, 0.9082, 0.1445]], "relaxed_in": "r²SCAN", "starting_structure": "a measured one from the Crystallography Open Database", "slab": {"atoms": 90, "thickness_A": 12.2, "surface_cell": {"a": 3.96, "b": 24.4, "gamma": 90.0}}}, "values": {"surface_energy_J_per_m2": 1.73, "work_function_eV": 4.44, "tensile_surface_stress_averaged_over_directions_N_per_m": 1.3, "outer_atoms_move_out_from_slab_middle_A": {"B": -0.3}}, "ground_state": {"method": "r²SCAN", "program": "dft", "energy_above_hull_meV_per_atom": 10, "magnetic_order": "none"}, "notes_on_the_results": {"notes": ["The cut breaks 20.7 La–B (2.93 to 3.45 Å), 14.5 Ir–Ir (2.83 to 2.98 Å), 12.4 La–Ir (3.17 to 3.28 Å), 8.3 Ir–B (2.10 to 2.12 Å) and 2.1 B–B (1.88 Å) bonds per nm², for the two new faces together.", "The remaining notes are on the crystal's structure and ground state.", "The crystal lies 10 meV per atom above another structure of this formula, one from our own calculations in space group P-1."]}, "run_times": {"this_property": ["The learned potential PET-OMat, first guess at the structure, which DFT may not use (18 atoms): 10 s on 4 vCPUs (AMD EPYC).", "The learned potential PET-OMat, screening and relaxations of candidate slabs, 3 runs (at most 112 atoms): from 77 s (1 face) to 8.0 min (13 faces) on 16 vCPUs (AMD EPYC), summing to 12 min.", "r²SCAN relaxation in a fixed cell, 4 runs (cell with vacuum, 7 steps): from 1.7 min (36 atoms, 50 k-points) to 2.8 min (90 atoms, 20 k-points) on 16 vCPUs (AMD EPYC), summing to 8.7 min.", "r²SCAN single point, 8 runs: from 26 s (18 atoms, 882 k-points) to 2.3 min (90 atoms, 42 k-points, cell with vacuum) on 16 vCPUs (AMD EPYC), summing to 10 min.", "Together these used 8.1 vCPU-hours.", "These runs were for 4 cuts of its faces together."]}}